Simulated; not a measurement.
{"title": "The residual resistivity of W (bcc) with S on sites of W, 12.0 for each 100 of all its sites", "composition, at.%": {"W": 88.0, "S": 12.0}, "the perfect crystal": "W (bcc), Im-3m (229)", "series": ["The residual resistivity of W (bcc) with S on sites of W", "The residual resistivity of W (bcc) with defects, about 12 for each 100 of all the crystal's sites", "The residual resistivity of metals with S on sites of the host, about 12 for each 100 of all the crystal's sites"], "method": "The Kubo–Greenwood formula, summed by our own script on the levels and velocities of plane-wave PAW DFT in VASP 6.6.1, in r²SCAN, PBEsol and LDA, all on structures that PBEsol relaxed at 400 eV on 2×2×2 k-points. Each method has one self-consistent run on each cell, on 8 other inequivalent k-points, at 400 eV, with a Gaussian smearing of 0.1 eV and the PBE PAW datasets S and W. The runs have no spin, and no moments were tried. A periodic cell conducts perfectly by itself, so each one's conductivity, as a mean over directions, was summed with an added scattering rate η of 0.1 to 0.5 eV (a Lorentzian's half width), and fitted to 1/(ρ + aη) + cη. The result is the cells' mean ρ, and the extrapolation is our own. The atoms are at rest, so it leaves out phonons, as well as grain boundaries, surfaces, spin–orbit coupling and localisation beyond the cell.", "structures found by": "Three supercells of different shapes each had 200 W sites. In each, 24 random W atoms were replaced by S. Each cell was shaken and relaxed on the learned potential PET-MAD, and PBEsol then relaxed its atoms and its cell. The disorder is frozen in, and wasn't annealed. We didn't calculate whether the crystal would hold so much, or would hold it in this form, so a real film may instead have other defects, clusters or a second phase.", "our tests": "We compared about 680 of our results with about 3 defects for each 100 sites, in PBEsol, with the dilute limit by another method and program, which they needn't match exactly. In hosts with ample carriers, about 530 defects with no spin gave a median of 0.99 times that limit, with four fifths between 0.78 and 1.22 times, and all between 0.3 and 2.5. Another 70 weak scatterers, whose limit is under 5 µΩ·cm, gave 0.8 to 2.3 times, and 34 that were run with spin 0.2 to 1.9. In semimetals and other hosts with few carriers, 46 gave 0.1 to 3.3 times. That leaves out the cases that we call unresolved and ten whose guests lay in another place, and no larger amount was compared. The functionals share these errors, so their spread is no bound on them.", "lab check": "This method narrowly passed its lab check on crystals. r²SCAN (or PBEsol, for three with moments) was off by a factor of 1.32 on average, where our limit for passing is 1.35, against the measured residual resistivities of 21 crystals with 2 to 26% of vacancies or solutes. It gave 0.6 to 1.3 times the measured value, but 3.5 times for one nitride whose perfect crystal is unstable. It put in the right order all ten pairs that differ only in amount, and whose measured values differ by over 20%. None had interstitials or exchanged atoms, and none was of NiAl, TiN, Ru, Mo, Rh or Ir.", "doubts": ["Spin–orbit coupling, which these values lack, raised the resistivity of a lone defect of their sort by 46% in our other runs.", "Some of these results are doubtful; see the notes after them."], "results": {"r²SCAN": {"the residual resistivity, in µΩ·cm": 108, "the same from each cell alone, µΩ·cm": [103, 116, 105], "the same from η of 0.2 to 0.6 eV, µΩ·cm": 108, "the same for the perfect crystal, which should give zero, µΩ·cm": 0.1, "states at the Fermi level, per eV and atom": 0.49, "the perfect crystal's states there": 0.4}, "PBEsol": {"the residual resistivity, in µΩ·cm": 103, "the same from each cell alone, µΩ·cm": [98.9, 111, 99.4], "the same from η of 0.2 to 0.6 eV, µΩ·cm": 103, "the same for the perfect crystal, which should give zero, µΩ·cm": 0.1, "states at the Fermi level, per eV and atom": 0.53, "the perfect crystal's states there": 0.44}, "LDA": {"the residual resistivity, in µΩ·cm": 101, "the same from each cell alone, µΩ·cm": [96.5, 108, 96.9], "the same from η of 0.2 to 0.6 eV, µΩ·cm": 101, "the same for the perfect crystal, which should give zero, µΩ·cm": 0.1, "states at the Fermi level, per eV and atom": 0.53, "the perfect crystal's states there": 0.45}}, "the methods' range, as % of their mean": 7, "the resistivity over the number of defects for each 100 of all the sites, µΩ·cm": {"r²SCAN": 9.0, "PBEsol": 8.6, "LDA": 8.4}, "each element's rough share of the states at the Fermi level within the atoms' spheres, in r²SCAN, %": {"W": 97, "S": 3}, "the relaxed cells, in PBEsol": {"density, g/cm³": 17.9, "the perfect crystal's density, g/cm³": 19.7, "swelling over the perfect crystal with as many sites, % by volume (unsure by 0.5 points or more)": -1.2, "the largest principal strain of any cell against the perfect crystal, at equal volumes, % (unsure by up to 2 points)": 1.5, "rms move of the atoms from their sites, Å": 0.2, "shortest and typical distance from an atom of the first element to the nearest of the second, Å": {"S–S": [2.75, 3.06], "S–W": [2.3, 2.39], "W–W": [2.54, 2.67]}}, "the first cell": {"vectors, Å": [[-3.193, -6.309, -12.47], [2.948, -12.526, 6.249], [-14.094, -1.766, 4.701]], "atoms, Å": [["S", -2.19, -14.45, -8.06], ["S", -12.8, -12.69, -5.81], ["S", -12.39, -18.63, -0.08], ["S", -9.97, -15.93, -3.37], ["S", -14.74, -14.69, -1.51], ["S", -9.15, -9.65, -6.4], ["S", -15.45, -9.31, -3.27], ["S", 0.09, -12.18, -3.09], ["S", -6.37, -15.73, 2.85], ["S", -0.61, -12.83, -0.06], ["S", -13.84, -7.62, -1.53], ["S", -12.15, -9.29, 0.29], ["S", -3.59, -6.59, -3.07], ["S", -3.58, -12.68, 3.31], ["S", -12.91, -9.91, 3.06], ["S", -10.81, -10.96, 4.89], ["S", -2.99, -5.98, -0.04], ["S", -6.7, -12.53, 6.69], ["S", -8.87, -6.5, 3.65], ["S", -6.07, -6.32, 2.77], ["S", -1.3, -1.7, -1.51], ["S", -9.67, -12.68, 9.12], ["S", -5.97, -9.47, 6.09], ["S", -1.92, -8.02, 4.85], ["W", -9.58, -18.96, -2.96], ["W", -8.26, -17.3, -4.66], ["W", -6.41, -15.79, -6.27], ["W", -6.54, -18.92, -3.13], ["W", -4.95, -17.39, -4.68], ["W", -3.4, -15.75, -6.31], ["W", -1.84, -17.4, -4.66], ["W", -14.24, -14.24, -4.72], ["W", -14.13, -17.77, -1.44], ["W", -12.91, -15.6, -2.88], ["W", -11.2, -14.22, -4.54], ["W", -9.61, -12.65, -6.13], ["W", -7.95, -11.18, -7.88], ["W", -6.38, -9.59, -9.37], ["W", -4.81, -7.97, -10.87], ["W", -11.16, -17.16, -1.55], ["W", -8.05, -14.23, -4.67], ["W", -6.45, -12.72, -6.25], ["W", -4.75, -11.09, -7.81], ["W", -3.22, -9.5, -9.33], ["W", -8.06, -17.29, -1.58], ["W", -6.49, -15.78, -3.12], ["W", -4.88, -14.23, -4.63], ["W", -3.31, -12.71, -6.25], ["W", -1.66, -11.02, -7.75], ["W", -4.92, -17.37, -1.55], ["W", -3.36, -15.86, -3.13], ["W", -1.77, -14.33, -4.67], ["W", -0.17, -15.8, -3.14], ["W", -15.8, -9.64, -6.28], ["W", -14.34, -7.84, -7.79], ["W", -14.25, -11.11, -4.64], ["W", -12.67, -9.43, -6.25], ["W", -11.01, -7.94, -7.76], ["W", -12.69, -12.59, -2.98], ["W", -11.2, -11.07, -4.62], ["W", -7.93, -7.98, -7.8], ["W", -6.36, -6.42, -9.35], ["W", -12.92, -15.53, 0.05], ["W", -11.13, -14.15, -1.5], ["W", -9.57, -12.58, -3.06], ["W", -8.01, -11.08, -4.67], ["W", -6.37, -9.59, -6.25], ["W", -4.8, -8.01, -7.8], ["W", -3.2, -6.39, -9.34], ["W", -11.24, -17.32, 1.55], ["W", -9.59, -15.72, 0.07], ["W", -8.02, -14.18, -1.54], ["W", -6.45, -12.66, -3.11], ["W", -4.83, -11.14, -4.7], ["W", -3.26, -9.55, -6.2], ["W", -8.02, -17.29, 1.62], ["W", -6.47, -15.77, -0.03], ["W", -4.88, -14.24, -1.55], ["W", -3.29, -12.72, -3.12], ["W", -1.62, -11.15, -4.72], ["W", -3.31, -15.82, 0.03], ["W", -1.77, -14.31, -1.59], ["W", -0.18, -15.84, 0.01], ["W", -14.26, -7.87, -4.85], ["W", -12.51, -6.31, -6.25], ["W", -14.29, -11.08, -1.51], ["W", -12.73, -9.42, -3.1], ["W", -11.08, -7.94, -4.65], ["W", -9.49, -6.33, -6.22], ["W", -12.69, -12.62, 0.02], ["W", -11.16, -10.99, -1.44], ["W", -9.58, -9.51, -3.05], ["W", -7.97, -8.0, -4.7], ["W", -6.34, -6.43, -6.22], ["W", -4.73, -4.87, -7.8], ["W", -12.81, -15.85, 3.12], ["W", -11.1, -14.19, 1.62], ["W", -9.56, -12.62, 0.06], ["W", -7.97, -11.07, -1.5], ["W", -6.41, -9.54, -3.11], ["W", -4.8, -8.0, -4.67], ["W", -3.17, -6.46, -6.32], ["W", -9.6, -15.76, 3.18], ["W", -8.0, -14.2, 1.63], ["W", -6.42, -12.67, 0.03], ["W", -4.86, -11.13, -1.55], ["W", -3.25, -9.64, -3.11], ["W", -1.78, -7.91, -4.53], ["W", -4.85, -14.24, 1.6], ["W", -3.31, -12.68, -0.03], ["W", -1.66, -11.13, -1.63], ["W", -0.23, -9.34, -3.12], ["W", -1.72, -14.25, 1.55], ["W", 1.32, -14.11, 1.5], ["W", -15.67, -6.52, -3.05], ["W", -12.58, -6.35, -3.14], ["W", -11.05, -7.94, -1.46], ["W", -9.47, -6.43, -3.08], ["W", -7.88, -4.82, -4.66], ["W", -12.68, -12.71, 3.14], ["W", -11.19, -11.05, 1.63], ["W", -9.43, -9.48, 0.11], ["W", -7.95, -7.98, -1.5], ["W", -6.41, -6.42, -3.11], ["W", -4.65, -4.92, -4.66], ["W", -11.22, -14.3, 4.68], ["W", -9.54, -12.6, 3.26], ["W", -7.98, -11.08, 1.63], ["W", -6.38, -9.54, 0.07], ["W", -4.84, -8.03, -1.54], ["W", -1.49, -4.87, -4.72], ["W", -9.59, -15.77, 6.29], ["W", -8.01, -14.21, 4.75], ["W", -6.44, -12.63, 3.16], ["W", -4.76, -11.13, 1.6], ["W", -3.26, -9.56, -0.01], ["W", -1.95, -7.69, -1.54], ["W", -4.88, -14.26, 4.66], ["W", -1.66, -11.12, 1.46], ["W", -0.2, -9.41, -0.07], ["W", -1.8, -14.2, 4.63], ["W", -0.13, -12.63, 3.11], ["W", -12.66, -12.69, 6.24], ["W", -14.15, -4.8, -1.56], ["W", -13.98, -8.15, 1.67], ["W", -12.55, -6.31, 0.03], ["W", -10.99, -4.81, -1.54], ["W", -10.91, -7.89, 1.73], ["W", -9.45, -6.34, 0.07], ["W", -7.88, -4.83, -1.57], ["W", -6.2, -3.34, -3.11], ["W", -9.46, -9.61, 3.28], ["W", -7.9, -7.86, 1.78], ["W", -6.38, -6.41, -0.04], ["W", -4.64, -4.89, -1.57], ["W", -3.1, -3.25, -3.15], ["W", -11.16, -14.23, 7.85], ["W", -9.76, -12.66, 6.15], ["W", -7.77, -11.17, 4.88], ["W", -6.37, -9.6, 3.11], ["W", -4.76, -7.96, 1.6], ["W", -1.53, -4.82, -1.6], ["W", -8.08, -14.14, 7.85], ["W", -4.8, -11.06, 4.68], ["W", -3.2, -9.43, 3.11], ["W", -1.63, -7.84, 1.4], ["W", 0.19, -6.37, -0.11], ["W", -3.32, -12.63, 6.25], ["W", -1.75, -11.16, 4.57], ["W", -0.19, -9.48, 2.98], ["W", -0.26, -12.65, 6.23], ["W", 1.29, -11.04, 4.73], ["W", -14.15, -4.87, 1.56], ["W", -12.5, -6.35, 3.12], ["W", -10.95, -4.78, 1.62], ["W", -9.41, -3.27, 0.01], ["W", -12.45, -9.6, 6.15], ["W", -10.7, -7.6, 4.78], ["W", -7.84, -4.8, 1.63], ["W", -6.3, -3.28, 0.0], ["W", -11.21, -11.06, 8.13], ["W", -9.5, -9.66, 6.35], ["W", -7.78, -8.17, 4.92], ["W", -4.62, -4.88, 1.49], ["W", -3.12, -3.14, -0.09], ["W", -8.18, -11.17, 7.99], ["W", -4.94, -7.88, 4.62], ["W", -3.02, -6.45, 3.23], ["W", -1.58, -4.81, 1.52], ["W", -0.06, -3.2, -0.03], ["W", 0.02, -6.35, 3.08], ["W", -12.52, -3.33, 3.16], ["W", -12.63, -6.44, 6.24], ["W", -10.94, -4.77, 4.71], ["W", -9.45, -3.16, 3.12], ["W", -7.91, -1.6, 1.5], ["W", -11.0, -10.94, -7.68], ["W", -6.33, -3.17, 3.07], ["W", -4.72, -1.69, 1.52], ["W", -0.14, -0.13, -0.05]]}, "notes_on_the_results": {"doubts": ["A relaxation stopped early, with forces of up to 0.52 eV/Å and pressures of up to 0.4 GPa."]}, "run_times": ["relaxations with the learned potential PET-MAD, and not DFT, 4 runs (200 atoms): 24 to 122 s each on 4 vCPUs (AMD EPYC).", "PBEsol relaxation, in VASP, 12 runs (200 atoms): 775 to 7,248 s each on 32 vCPUs (AMD EPYC, Intel Xeon).", "r²SCAN single point with optical matrix elements, in VASP, 6 runs (200 atoms): 2,029 to 4,340 s each on 32 vCPUs (AMD EPYC).", "PBEsol single point with optical matrix elements, in VASP, 6 runs (200 atoms): 1,462 to 3,182 s each on 32 vCPUs (AMD EPYC, Intel Xeon).", "LDA single point with optical matrix elements, in VASP, 6 runs (200 atoms): 1,051 to 3,130 s each on 32 vCPUs (AMD EPYC, Intel Xeon)."]}